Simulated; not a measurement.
{"formula": "SrNiRhGe2", "space_group": "I-4m2", "property": "orbital make-up of the electronic states", "method": {"name": "r²SCAN, with Löwdin's projections of the states", "program": "our DFT code", "known_error": "In our tests on 61 crystals, our DFT code and VASP agreed within 0.05 eV on a centre and 1 point on a share nine times in ten, but another choice of orbitals often changes a share by 10 to 60% of itself, and typically moves a centre by 0.1 eV, or by 0.3 for an early metal's d and 0.7 for a metal's p."}, "notes": ["Our DFT code projects the states on free atoms' orbitals, made orthogonal by Löwdin's method, and our own script averages over energy, so counts and shares are approximate.", "A shell's centre is the mean energy of the middle 80% of its filled states, over all its element's atoms, and its marks are the means around their 10% and 90% points. Its count includes its share of the bonds, so a formally empty shell has one too.", "Energies are from the Fermi level, and states are counted down to −12 eV, or −17 for Ge 4s and Ge 4p. A shell may have gaps between its marks, so its centre is a mean and needn't be a level. Weight in a distant band can pull a mark far out, and the centre too.", "Densities of states are of both spins, and are converged to about 5%, except beside narrow peaks and in dips. Those at the Fermi level are averaged over about 0.1 eV, so beside a steep edge they take in its tail.", "The rest of the states lies in shells that aren't named, such as most elements' outer s, or in no orbital, as between the atoms. Most metals' empty p shells aren't projected on, so their neighbours' counts and shares take in part of that weight.", "The empty d shell of Sr is projected on for the shares, and not for the counts.", "The d shell of Sr is wide enough to take in part of the neighbours' states, so its weight at the Fermi level can be too high."], "caution": "The crystal's structure or ground state is in some doubt; see the notes after the results.", "values": {"filled_shells": {"Ni 3d": {"electrons_per_atom": 8.9, "centre_eV": -2.23, "lower_mark_eV": -3.5, "upper_mark_eV": -1.3}, "Rh 4d": {"electrons_per_atom": 8.4, "centre_eV": -3.03, "lower_mark_eV": -4.9, "upper_mark_eV": -1.3}, "Ge 4s": {"electrons_per_atom": 1.5, "centre_eV": -9.08, "lower_mark_eV": -10.3, "upper_mark_eV": -4.2}, "Ge 4p": {"electrons_per_atom": 3.1, "centre_eV": -3.28, "lower_mark_eV": -5.3, "upper_mark_eV": -0.8}}, "states_at_the_fermi_level_per_eV_per_atom": 0.52, "mean_states_per_eV_per_atom_in_ranges_from_the_fermi_level": {"−1.5 to 0 eV": 0.49, "−0.3 to 0 eV": 0.45, "0 to 0.3 eV": 0.63, "0 to 1.5 eV": 0.49}, "shares_at_the_fermi_level_percent": {"Ge 4p": 29, "Rh 4d": 24, "Ni 3d": 22, "Sr 4d": 14, "Ge 4s": 3, "the rest": 7}, "states_at_the_fermi_level_per_eV_per_atom_of_its_element": {"Sr 4d": 0.36, "Ni 3d": 0.57, "Rh 4d": 0.63, "Ge 4s": 0.039, "Ge 4p": 0.38}}, "structure": {"cell": {"a": 4.142, "c": 10.789}, "sites": [["Sr", "2a", 0, 0, 0], ["Ni", "2c", 0, 0.5, 0.25], ["Rh", "2d", 0, 0.5, 0.75], ["Ge", "4e", 0, 0, 0.3657]], "relaxed_in": "r²SCAN", "starting_structure": "a calculated one from the Open Quantum Materials Database"}, "ground_state": {"method": "r²SCAN", "program": "our DFT code", "energy_above_hull_meV_per_atom": 47, "magnetic_order": "antiferromagnetic", "kind_of_order_is_decided_in_this_method": false}, "notes_on_the_results": {"notes": ["Within 1.5 eV of the Fermi level the density of states, per eV and atom and averaged over about 0.1 eV, is highest (0.77) at the lower end of that range. Within 1.5 eV of the Fermi level it is lowest (0.25) at the upper end of that range.", "The remaining notes are on the crystal's structure and ground state.", "The magnetic order is undecided, since the lowest states are too close to rank with confidence. DFT often gives a metal weak moments that the real one lacks, so this one's may not be real."]}, "run_times": {"this_property": ["Our DFT code, r²SCAN single point with density of states, 2 runs (10 atoms, 324 k-points, 1,536-point k-mesh for the density of states, spin-polarised): 57 to 62 s each on 16 vCPUs.", "Of these, the runs added for the analysis of the shells (methods run: r²SCAN) used 15 vCPU-minutes.", "Of these, the runs added for the analysis of the Fermi level (methods run: r²SCAN) used 17 vCPU-minutes.", "A calculation may also rest on runs that weren't added for it."]}}